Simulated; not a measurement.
{"formula": "NaCuPO4", "space_group": "P2_1/c", "property": "magnetic ground state among collinear orders", "method": {"name": "r²SCAN", "program": "dft", "known_error": "On insulators without a U in our tests, it told rightly whether a magnet has a net moment or is an antiferromagnet in 124 of 135, missed measured ordered moments by 0.4 μB on average, and gave an order to 9 of 22 that really have none. Its competing phases and elements may have used any of our builds. Put on one zero, their energies agreed within 0.13 meV per atom in nine of ten, but about one magnetic run in fifty ended in another state."}, "notes": ["The moments are spins alone, and a site's is that within a sphere whose radius is about 0.4 of its atom's shortest bond.", "A label such as Cu1 counts that element's sites, in the structure's order."], "caution": "Some of these results are doubtful; see the notes after them.", "values": {"magnetic_order": "antiferromagnetic", "kind_of_order_is_decided_in_this_method": true, "net_moment_μB_per_formula_unit": 0.0, "site_moments_μB": {"Cu1": [0.73, -0.73], "Cu2": [0.69, -0.69], "O1": [0.04, -0.04], "O2": [0.04, -0.04], "O3": [0.07, -0.07], "O4": [0.05, -0.05]}, "list_of_orders": [{"order": "spins opposed in none of the Cu1–Cu2 pairs at 3.48 Å, all of the Cu1–Cu1 pairs at 5.01 Å and half of the Cu1–Cu2 pairs at 5.10 Å", "energy_meV_per_magnetic_atom": -8.0}, {"order": "the ground state's order (spins opposed in all of the Cu1–Cu2 pairs at 3.48 Å, none of the Cu1–Cu1 pairs at 5.01 Å and none of the Cu1–Cu2 pairs at 5.10 Å)", "energy_meV_per_magnetic_atom": -7.4}, {"order": "spins opposed in all of the Cu1–Cu2 pairs at 3.48 Å, none of the Cu1–Cu1 pairs at 5.01 Å and half of the Cu1–Cu2 pairs at 5.10 Å", "energy_meV_per_magnetic_atom": -6.8}, {"order": "parallel spins", "energy_meV_per_magnetic_atom": 0}]}, "structure": {"cell": {"a": 5.01, "b": 8.874, "c": 7.983, "beta": 120.29}, "sites": [["Na", "4e", 0.1527, 0.1429, 0.696], ["Cu", "2a", 0, 0, 0], ["Cu", "2d", 0.5, 0, 0.5], ["P", "4e", 0.3486, 0.6764, 0.3018], ["O", "4e", 0.075, 0.6247, 0.3242], ["O", "4e", 0.2913, 0.6062, 0.1093], ["O", "4e", 0.3427, 0.6484, 0.7842], ["O", "4e", 0.3319, 0.1345, 0.029]], "relaxed_in": "r²SCAN", "starting_structure": "a measured one from the Crystallography Open Database"}, "ground_state": {"method": "r²SCAN", "program": "dft", "energy_above_hull_meV_per_atom": 0}, "notes_on_the_results": {"notes": ["By their coarse meshes of k-points, the list's energies can be several meV off.", "Spins are opposed in all of the Cu1–Cu2 pairs at 3.48 Å and in none of the Cu1–Cu1 pairs at 5.01 Å. The spins form alternating (001) layers, 3.4 Å apart.", "No state is clearly lower than this one, of those found from 20 collinear starts. The list's distances and energies, per Cu, are from rougher runs with fewer k-points, on the structure relaxed from parallel spins. With the full k-points, and relaxed only where that promised a gain, this state lies 7.4 meV per Cu below parallel spins. Relaxing this order promised next to no gain, so its structure is the one to which the parallel start relaxed. The list leaves out further states, from −6.3 up.", "Without a U, the gap in r²SCAN of a compound with moments on an open d shell can be several times too narrow."]}}